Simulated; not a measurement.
{"formula": "ScZrAl", "space_group": "I4mm", "property": "orbital make-up of the electronic states", "method": {"name": "r²SCAN, with Löwdin's projections of the states", "program": "our DFT code", "known_error": "In our tests on 61 crystals, our DFT code and VASP agreed within 0.05 eV on a centre and 1 point on a share nine times in ten, but another choice of orbitals often changes a share by 10 to 60% of itself, and typically moves a centre by 0.1 eV, or by 0.3 for an early metal's d and 0.7 for a metal's p."}, "notes": ["Our DFT code projects the states on free atoms' orbitals, made orthogonal by Löwdin's method, and our own script averages over energy, so counts and shares are approximate.", "A shell's centre is the mean energy of the middle 80% of its filled states, over all its element's atoms, and its marks are the means around their 10% and 90% points. Its count includes its share of the bonds, so a formally empty shell has one too.", "Energies are from the Fermi level, and states are counted down to −17 eV. A shell may have gaps between its marks, so its centre is a mean and needn't be a level. Weight in a distant band can pull a mark far out, and the centre too.", "Densities of states are of both spins, and are converged to about 5%, except beside narrow peaks and in dips. Those at the Fermi level are averaged over about 0.1 eV, so beside a steep edge they take in its tail.", "The rest of the states lies in shells that aren't named, such as most elements' outer s, or in no orbital, as between the atoms. Most metals' empty p shells aren't projected on, so their neighbours' counts and shares take in part of that weight.", "The d shell of Sc is wide enough to take in part of the neighbours' states, so its weight in the filled states and at the Fermi level can be too high."], "structure": {"cell": {"a": 3.188, "c": 12.377}, "sites": [["Sc", "2a", 0, 0, 0], ["Zr", "2a", 0, 0, 0.3171], ["Al", "2a", 0, 0, 0.6603]], "relaxed_in": "r²SCAN", "starting_structure": "a calculated one from the Alexandria database"}, "values": {"filled_shells": {"Sc 3d": {"electrons_per_atom": 1.8, "centre_eV": -1.29, "lower_mark_eV": -3.4, "upper_mark_eV": -0.3}, "Zr 4d": {"electrons_per_atom": 3.2, "centre_eV": -1.48, "lower_mark_eV": -3.6, "upper_mark_eV": -0.4}, "Al 3p": {"electrons_per_atom": 2.4, "centre_eV": -2.55, "lower_mark_eV": -5.6, "upper_mark_eV": -0.8}}, "states_at_the_fermi_level_per_eV_per_atom": 0.69, "mean_states_per_eV_per_atom_in_ranges_from_the_fermi_level": {"−1.5 to 0 eV": 0.86, "−0.3 to 0 eV": 0.54, "0 to 0.3 eV": 0.89, "0 to 1.5 eV": 0.97}, "shares_at_the_fermi_level_percent": {"Zr 4d": 40, "Sc 3d": 39, "Al 3p": 14, "the rest": 7}, "states_at_the_fermi_level_per_eV_per_atom_of_its_element": {"Sc 3d": 0.81, "Zr 4d": 0.83, "Al 3p": 0.29}}, "ground_state": {"method": "r²SCAN", "program": "our DFT code", "energy_above_hull_meV_per_atom": 81, "magnetic_order": "none"}, "notes_on_the_results": {"notes": ["Within 1.5 eV of the Fermi level the density of states, per eV and atom and averaged over about 0.1 eV, is highest (1.81) at +1.15 eV. Within 1.5 eV of the Fermi level it is lowest (0.35) at +0.70 eV."]}, "run_times": {"this_property": ["Our DFT code, r²SCAN single point with density of states (3 atoms, 12×12×12 k-mesh, 21×21×21 k-mesh for the density of states): 39 s on 4 vCPUs (AMD EPYC)."]}}